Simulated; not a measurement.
{"material": "perovskite NaTaO₃, as a (001) film at 0% biaxial strain", "wanted": "its permittivity, soft modes and gap, as a capacitor's dielectric", "series": ["perovskite ATaO₃, as a (001) film at 0% biaxial strain: A changes", "perovskite NaTaO₃, as a (001) film under biaxial strain: the strain changes", "perovskite NaTaO₃, as a (hkl) film at 0% biaxial strain: the film's plane changes"], "method": "Plane-wave PAW DFT in VASP 6.6.1 (a patched build, r10), at 0 K and without spin, in a neutral periodic cell, Na₄Ta₄O₁₂. It has a cutoff of 600 eV, mostly the GW potentials, a correction for Pulay stress, and 16 k-points, moved a quarter of a step off Γ. The learned potential PET-MAD searched for distortions from 34 shaken starts, in 2 orientations, and PBEsol relaxed its lowest 3 minima and went on from the lowest. Each functional relaxed the atoms and the lattice itself, and went on downhill wherever a vibration at Γ was unstable, alone or with a strain, whose stiffness was taken from the learned potential. So only distortions with this cell's period were tried. The film is a bulk cell with no surfaces, which can stretch and shear out of its plane. Its strain is counted from the stress-free cell's lattice in the same functional, made cubic at its own volume, and is positive in tension. Force constants are by central differences: along all 57 directions in PBEsol, and along the soft and polar ones (19 in r²SCAN+rVV10 and 17 in the LDA) in the others, with PBEsol's between the rest. Optical permittivities and Born charges are by perturbation theory, which VASP doesn't have for meta-GGAs. So each permittivity that is labelled r²SCAN+rVV10 has that functional's structure and forces, but PBEsol's optical part and Born charges on that structure. For fields of 1 MV/cm, the atoms are relaxed at fixed strain under the field's forces on their zero-field Born charges, with the symmetry that the field leaves. Gaps are on a finer mesh through Γ. A hybrid's is for the r²SCAN+rVV10 structure, as PBEsol's gap there plus the hybrid's change from it on a coarse mesh. The dielectric-dependent hybrid is PBE0 with its share of exact exchange set to 1 over PBEsol's mean optical permittivity there. In r²SCAN+rVV10 the force on an atom of Na has a numerical ripple as it crosses the real-space grid. That was measured by sliding the whole crystal rigidly, at one k-point, and taken off the force constants, though some of it remains in the structure and in the values in a field. ", "definitions": "Permittivities are relative and at fixed strain, for one domain with classical ions at 0 K, and have no part from moving walls, hopping defects or carriers. a, b and c are the conventional axes of the ideal perovskite structure, as this cell deforms them. Where it shears them, values along a, b and c are along the three perpendicular directions that lie nearest to them. A mean is a third of the trace. A numerical range is for every force constant being 0.1 eV/Å² stiffer or softer, and a permittivity is given as over a value where a direction that carries a dipole is too flat to resolve. The permittivity between two fields is the change in electric displacement over the change in field, each applied to the relaxed cell. An axis's soft mode is the lowest transverse vibration that gives at least a tenth of the ions' permittivity along it, or else the one that gives most. Where several give about a tenth, a slight change in the forces can change which that is. Even with no strain, a film's plane can split equal vibrations, and so their share. Vibrations within 5 per cm of each other count as one. A negative frequency is an imaginary one. A polar distortion is one that allows a polarisation which the ions on their ideal sites wouldn't, and may be only a dopant's off-centring. Shifts are from the nearest ideal sites, less the anions' mean shift. Their polarisation has no part from the electrons, and includes that of the atoms that move around a dopant or vacancy, which isn't ferroelectricity. Space groups hold within 0.012 Å, and coordinations are Hoppe's effective ones. A cell's framework is the bonds of the cations on Ta's sites, up to 1.3 times each one's mean length. The cell counts as its phase while it keeps most of the ideal framework's bonds, gains few others, and keeps roughly its shape, so it may be tilted, distorted, or rebuilt around a dopant.", "known_errors": ["Against measurements, where the first method is judged by marks that were set beforehand. In these checks alone, a cell with any polar distortion counts as having a 1/ε of 0, since none of the measured crystals is ferroelectric.", "1/ε of titanates and KTaO₃ at room temperature, in r²SCAN+rVV10, PBEsol and the LDA: 5 values are off by a mean 46%, 61% and 32%, or with signs −43%, −61% and −12% (mark 20%). That misses. Scored again afterwards, with each polar cell's own permittivity: 5 values are off by a mean 36%, 42% and 32%, or with signs −33%, −41% and −12%.", "1/ε of rutile, titanates and BaZrO₃ under 50 K, in r²SCAN+rVV10, PBEsol and the LDA: 6 values are off by a mean 32%, 49% and 31%, or with signs −27%, −49% and −2.7% (mark 20%). That misses.", "1/ε between undoped oxides or their axes, in r²SCAN+rVV10, PBEsol and the LDA: 20 changes are off by 23%, 24% and 26% of their mean size (mark 50%); the sign is right in 20, 20 and 20 of 20 (mark 80%). That passes. Scored again afterwards, with each polar cell's own permittivity: 20 changes are off by 24%, 26% and 26% of their mean size; the sign is right in 20, 19 and 20 of 20.", "Whether a crystal, alloy or strained film is ferroelectric when cold, in r²SCAN+rVV10, PBEsol and the LDA: it's right in 17, 15 and 17 of 19 (mark 80%). That passes.", "Anatase's soft mode under strain, with no measurement on strained rutile, in r²SCAN+rVV10, PBEsol and the LDA: 3 changes are off by 113%, 121% and 62% of their mean size (mark 50%); the sign is right in 3, 3 and 3 of 3 (mark 100%). That misses.", "SrTiO₃'s permittivity between ±1 MV/cm at room temperature, from a fit that is probably extrapolated, and which of two directions in rutile a field lowers more, in r²SCAN+rVV10, PBEsol and the LDA: 1 value is off by 39%, 54% and 17%, or with signs 39%, 54% and 17% (mark 30%); the sign is right in 1, 1 and 1 of 1 (mark 100%). That misses.", "Undoped oxides' soft modes at room temperature, in r²SCAN+rVV10, PBEsol and the LDA: 11 values are off by a mean 17%, 27% and 15%, or with signs −14%, −27% and −9% (mark 15%). That misses.", "Lattice constants from rutile to RuO₂, IrO₂ and SnO₂, in r²SCAN+rVV10, PBEsol and the LDA: 6 changes are off by 10%, 17% and 16% of their mean size (mark 20%); the sign is right in 6, 6 and 6 of 6 (mark 100%). That passes.", "Undoped oxides' lattice constants at room temperature, in r²SCAN+rVV10, PBEsol and the LDA: 12 values are off by a mean 0.2%, 0.3% and 1.2%, or with signs −0.2%, −0.3% and −1.2% (mark 0.5%). That passes.", "Undoped oxides' optical permittivity, which for the first method is PBEsol's on its structure, in r²SCAN+rVV10, PBEsol and the LDA: 7 values are off by a mean 15%, 16% and 15%, or with signs 15%, 16% and 15% (mark 10%). That misses.", "Undoped oxides' gaps, mostly optical ones, in HSE06, the dielectric-dependent hybrid, r²SCAN+rVV10, PBEsol and the LDA: 18 values are off by a mean 8%, 6%, 29%, 42% and 40%, or with signs −2.6%, 3.0%, −29%, −42% and −40% (mark 10%); 11 changes are off by 38%, 20%, 38%, 48% and 43% of their mean size (mark 50%); the sign is right in 10, 11, 10, 9 and 10 of 11 (mark 80%). That passes.", "A ferroelectric cell's permittivity is that of one frozen domain. So a dopant or strain that makes it more polar can lower it here, and yet raise it at room temperature, by bringing the Curie point nearer. No such permittivity has a check against measurements.", "A finer k-mesh moved a soft mode's force constant by up to 0.1 eV/Å² in rutile, anatase and SrTiO₃, which is about 3% of a permittivity of 100, and 30% of one of 1,000. Equivalent axes can differ by as much. Four cases were repeated whole on finer meshes, which moved their gaps by under 1%.", "In the first 63 repeats in Quantum ESPRESSO, with other potentials, PBEsol's 1/ε differed by a median 3%. Soft crystals differed more: KTaO₃'s permittivity was about 330 here and 2,500 there, and BaO's 109 and 75.", "The learned potential slightly favours polar forms. Of the first 135 cells that were searched again from another seed, two ended lower, by 1 and 4 meV per formula unit. "], "static_permittivity_along_a_b_c": {"r²SCAN+rVV10": [122, 116], "PBEsol": [173, 149, 170], "LDA": [111]}, "optical_permittivity_along_a_b_c": {"PBEsol on the r²SCAN+rVV10 structure": [5.27, 5.28, 5.27], "PBEsol": [5.26, 5.27, 5.26], "LDA": [5.29, 5.31, 5.29]}, "normal to the film": {"static_permittivity's_numerical_range": {"r²SCAN+rVV10": [112, 125], "PBEsol": [155, 187], "LDA": [102, 114]}}, "its_share_of_the_ions'_permittivity": {"r²SCAN+rVV10": [0.79, 0.91, 0.78], "PBEsol": [0.58, 0.93, 0.49]}, "the_cell's_lowest_and_highest_optical_vibration_per_cm": {"PBEsol": [59, 938]}, "gap_eV": {"r²SCAN+rVV10": 3.3, "PBEsol": 2.68, "LDA": 2.81, "HSE06": 4.29, "dielectric-dependent hybrid": 4.52}, "dielectric-dependent_hybrid's_share_of_exact_exchange": 0.19, "space_group": {"r²SCAN+rVV10": "Pnma", "PBEsol": "Pnma", "LDA": "Pnma"}, "a_b_c_A": {"r²SCAN+rVV10": [3.867, 3.867, 3.866], "PBEsol": [3.89, 3.89, 3.889], "LDA": [3.847, 3.847, 3.846]}, "angles_deg": {"r²SCAN+rVV10": [90.0, 90.8, 90.0], "PBEsol": [90.0, 90.6, 90.0], "LDA": [90.0, 90.9, 90.0]}, "volume_per_formula_unit_A3": {"r²SCAN+rVV10": 57.81, "PBEsol": 58.86, "LDA": 56.89}, "mean_polar_shift_of_Ta_along_a_b_c_A": {"r²SCAN+rVV10": [0.0, 0.0, 0.0], "PBEsol": [0.0, 0.0, 0.0], "LDA": [0.0, 0.0, 0.0]}, "mean_angle_at_the_anions_that_join_octahedra_deg": {"r²SCAN+rVV10": 155.3, "PBEsol": 158.0, "LDA": 154.8}, "as_a_film": {"normal_along_a_b_c": [0.01, 0.0, 1.0], "mean_stress_in_the_plane_GPa": {"r²SCAN+rVV10": -0.1, "PBEsol": -0.1, "LDA": -0.1}, "energy_over_the_stress-free_cell_meV_per_formula_unit": {"r²SCAN+rVV10": -0.2, "PBEsol": -0.2, "LDA": -0.2}}, "what_explains_them_in_r²SCAN+rVV10": {"by_element": {"Na": {"mean_bond_A": 2.516, "shortest_bond_A": 2.356, "coordination": 7.7, "largest_shift_A": 0.17, "mean_PBEsol_born_charge_along_a_b_c_e": [1.07, 1.08, 1.07]}, "Ta": {"mean_bond_A": 1.979, "shortest_bond_A": 1.978, "coordination": 6.0, "largest_shift_A": 0.0, "mean_PBEsol_born_charge_along_a_b_c_e": [8.3, 8.32, 8.3]}, "O": {"largest_shift_A": 0.43, "mean_PBEsol_born_charge_along_a_b_c_e": [-3.12, -3.13, -3.12]}}, "framework's_bonds": {"ideal": 24, "lost": 0, "new": 0}, "valence_edge": {"over_the_mean_potential_at_the_oxygen_cores_eV": 121.98, "elements'_shares": {"O": 0.98}}, "conduction_edge": {"over_the_mean_potential_at_the_oxygen_cores_eV": 125.28, "elements'_shares": {"Ta": 0.95, "O": 0.05}}}, "changes": {"from": "perovskite NaTaO₃, stress-free", "1000 over the mean static permittivity": {"r²SCAN+rVV10": 0.1, "PBEsol": 0.2, "LDA": 0.2, "methods_agree_on_the_sign": "too close to tell"}, "the gap, in eV": {"r²SCAN+rVV10": 0.01, "PBEsol": 0.0, "LDA": 0.01, "HSE06": 0.01, "dielectric-dependent hybrid": 0.02, "methods_agree_on_the_sign": "too close to tell"}}, "r²SCAN+rVV10_structure": {"cell_A": [[3.811, 0.0, 3.866], [-3.923, 0.0, 3.866], [0.0, -7.735, 0.0]], "fractional_positions": {"Na": "0.0062 0.0304 0.5000; 0.9938 0.9696 0.0000; 0.4940 0.5304 0.5000; 0.5060 0.4696 0.0000", "Ta": "0.0000 0.5000 0.7500; 0.0000 0.5000 0.2500; 0.5000 0.0000 0.7500; 0.5000 0.0000 0.2500", "O": "0.9254 0.4837 0.5000; 0.0746 0.5163 0.0000; 0.2905 0.2893 0.7118; 0.5747 0.9841 0.5000; 0.2905 0.2893 0.2882; 0.4253 0.0159 0.0000; 0.2095 0.7893 0.7116; 0.2095 0.7893 0.2884; 0.7905 0.2107 0.7884; 0.7095 0.7107 0.7882; 0.7905 0.2107 0.2116; 0.7095 0.7107 0.2118"}}, "run_times": ["a search with the learned potential PET-MAD, 2 runs (20 atoms): 98 to 101 s each on 16 vCPUs (AMD EPYC).", "PBEsol relaxation in VASP, 7 runs (20 atoms): 74 to 273 s each on 16 vCPUs (AMD EPYC, Intel Xeon).", "PBEsol forces on displaced atoms in VASP, 5 runs (20 atoms): 404 to 717 s each on 16 vCPUs (AMD EPYC, Intel Xeon).", "r²SCAN+rVV10 relaxation in VASP, 2 runs (20 atoms): 924 to 1,005 s each on 16 vCPUs (AMD EPYC).", "PBEsol permittivity and Born charges by perturbation theory in VASP, 3 runs (20 atoms): 493 to 707 s each on 16 vCPUs (AMD EPYC).", "r²SCAN+rVV10 forces on displaced atoms in VASP, 7 runs (20 atoms): 590 to 1,003 s each on 16 vCPUs (AMD EPYC, Intel Xeon).", "r²SCAN+rVV10 forces on a crystal that slides across the grid in VASP, 5 runs (20 atoms): 260 to 527 s each on 16 vCPUs (AMD EPYC, Intel Xeon).", "r²SCAN+rVV10 relaxation under constant forces in VASP (20 atoms): 960 s on 16 vCPUs (Intel Xeon).", "r²SCAN+rVV10 levels on a fine mesh in VASP (20 atoms): 249 s on 16 vCPUs (AMD EPYC).", "PBEsol relaxation under constant forces in VASP (20 atoms): 275 s on 16 vCPUs (AMD EPYC).", "PBEsol levels on a fine mesh in VASP, 3 runs (20 atoms): 123 to 158 s each on 16 vCPUs (AMD EPYC).", "LDA relaxation in VASP, 2 runs (20 atoms): 160 to 215 s each on 16 vCPUs (AMD EPYC).", "LDA forces on displaced atoms in VASP, 2 runs (20 atoms): 421 to 596 s each on 16 vCPUs (AMD EPYC).", "LDA permittivity and Born charges by perturbation theory in VASP (20 atoms): 443 s on 16 vCPUs (AMD EPYC).", "LDA relaxation under constant forces in VASP (20 atoms): 149 s on 16 vCPUs (AMD EPYC).", "LDA levels on a fine mesh in VASP (20 atoms): 105 s on 16 vCPUs (Intel Xeon).", "HSE06 single point in VASP, 2 runs (20 atoms): 449 to 523 s each on 32 vCPUs (AMD EPYC, Intel Xeon).", "dielectric-dependent hybrid single point in VASP (20 atoms): 397 s on 32 vCPUs (AMD EPYC)."]}